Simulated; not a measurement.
{"what": "The passage of one V atom through graphene with a six-atom hole (one ring) whose 6 rim atoms each carry one H.", "series": ["Metals through graphene with a six-atom hole (one ring) whose 6 rim atoms each carry one H (the metal changes)", "V through openings in graphene (the opening changes)", "V through sheets with a six-atom hole (one ring) whose 6 rim atoms each carry one H (the sheet changes)"], "method": "Plane-wave PAW DFT in our DFT code, with a smooth cutoff about 510 eV, Gaussian smearing of 0.05 eV, a dipole correction and a search for lower electronic states at each minimum and top. Structures, and every value that names no other method, are from r²SCAN+rVV10 on a shifted 2×2 k-mesh, at its own lattice constant. The values of HSE06+rVV10, rev-vdW-DF2, RPBE are single points at those structures, and not their own minima or saddles. HSE06's rVV10 has our DFT code's own fitted damping. RPBE has no dispersion. Each value under energies includes the change that r²SCAN+rVV10 gave on a shifted 4×4 k-mesh. The periodic cell is neutral, with one guest, and the sheet free-standing, with no substrate, metal film or field. Energies are static, with no zero-point or thermal terms, and with collinear spin and no spin–orbit coupling.", "search": "The learned potential PET-MAD-S 1.6 proposed the structures: it dropped the atom on up to ten spots of each face (or of one, where they're alike) and put it at 16 random places in the sheet, all within 3.4 Å of the defect's middle, and relaxed 6 ways through, of which 2 had their minima relaxed in DFT. The minima and tops given here were then relaxed in r²SCAN+rVV10, with every atom free and the cell fixed, the tops by a climbing elastic band. The atom was also dropped into the widest channel in r²SCAN+rVV10 itself. The path is the lowest over all those hops, which may be joined through copies by symmetry. Hops that looked far lower than the highest weren't climbed. No path was tried on which the atom stays behind in place of one of the sheet's, so a lower route may exist. The landings and the path were chosen on the coarser k-mesh. In choosing the deepest minimum, one more within 0.15 eV of the lowest was also compared on the finer one.", "lab_check": "The barriers are unchecked, as we found no measured one for a metal's passage through a known opening. Against related measurements, mostly on supported sheets or bulk crystals, r²SCAN+rVV10 missed two of our marks. Taking a top under the free atom's energy plus 0.3 eV as passable, it gave 4 of 5 reported outcomes (3 of them inferred with DFT's help), but not the only one that was blocked, Au at bilayer silica. For K on graphene it gave a binding 46% (0.46 eV) stronger, and a height just over 7% lower, than those on graphite, against marks of 25% and 7%. It met our marks on 6 bond lengths in graphene's holes (1.2% off on average; 4 are EXAFS fits of N-doped carbon powders) and on adatoms' sites and magnetism (5 of 6 right, but not Co's site).", "known_errors": "The search can miss a lower path or minimum. A second one, with other random starts and twice the effort, moved 5 of 58 random cases' barriers by over 0.1 eV: one down by 0.4 eV (53%), and four up by 8 to 14%. Another learned potential led DFT to a barrier over 0.1 eV lower in 2 of 27 (by 4 to 5%), and to such a deeper minimum in 1 of 28 (by 7% of its binding). Cells about twice as large moved 10 barriers by 0.05 eV on average (1.5% of their mean, but 45% of the smallest), and their binding energies by up to 7%, though the cases that depend most on the k-mesh weren't among them. In 4 cases VASP, on the same structures, differed by up to 0.02 eV in the barrier (at most 8%) and up to 0.13 eV in the binding energy (29% of that one).", "definitions": "A minimum counts if the guest has pulled none of the sheet's atoms from its place and lies within 4.2 Å of the defect's axis, or else only where no other was found. A landing is the lowest such one that an atom dropped from that side relaxed into, which can lie within the sheet, or at which the proposed paths stopped at over 0.5 Å from the middle on that side, if the way from there has the same top. A barrier is the path's top over that landing, so it leaves out the energy to get away again afterwards. The binding energy is the free atom's and the empty sheet's, less that of the deepest minimum that counts, which needn't lie on the path. A height is over the sheet's middle plane, as that lies about the atom. The solid metal is bcc V.", "empty_sheet": {"cell": "C66H6", "unstrained_lattice_constant_A": 2.455, "faces_are_alike": true, "widest_straight_channel_radius_to_the_nuclei_A": 1.82, "buckling_A": 0.02, "cell_moment_muB": {"r²SCAN+rVV10": 0.0, "HSE06+rVV10": 0.0, "rev-vdW-DF2": 0.0, "RPBE": 0.0}, "work_function_of_the_upper_face_eV": 4.26, "about": "This is the lowest form that was found from starts near the plain cut. One whose atoms have hopped to other sites could be lower.", "largest_move_as_the_opening_relaxed_A": 0.13}, "free_atom_moment_muB": {"r²SCAN+rVV10": 5.0, "HSE06+rVV10": 5.0, "rev-vdW-DF2": 5.0, "RPBE": 5.0}, "energies": {"barrier_from_above_eV": {"r²SCAN+rVV10": 1.21, "HSE06+rVV10": 1.48, "rev-vdW-DF2": 1.03, "RPBE": 1.03}, "binding_energy_eV": {"r²SCAN+rVV10": 1.5, "HSE06+rVV10": 1.32, "rev-vdW-DF2": 1.72, "RPBE": 1.2}, "top_over_the_free_atom_eV": {"r²SCAN+rVV10": -0.29, "HSE06+rVV10": 0.16, "rev-vdW-DF2": -0.69, "RPBE": -0.17}, "deepest_minimum_over_the_solid_metal_eV": {"r²SCAN+rVV10": 3.41}, "top_over_the_solid_metal_eV": {"r²SCAN+rVV10": 4.62}, "deepest_minimum_over_an_adatom_on_the_perfect_sheet_eV": {"r²SCAN+rVV10": -0.42, "HSE06+rVV10": -0.56, "rev-vdW-DF2": -0.46, "RPBE": -0.54}, "top_over_an_adatom_on_the_perfect_sheet_eV": {"r²SCAN+rVV10": 0.79, "HSE06+rVV10": 0.92, "rev-vdW-DF2": 0.57, "RPBE": 0.49}}, "agreement": {"barrier_from_above": "The 4 functionals span 0.45 eV (37% of r²SCAN+rVV10's value), and agree on the sign.", "binding_energy": "The 4 functionals span 0.52 eV (35% of r²SCAN+rVV10's value), and agree on the sign.", "top_over_the_free_atom": "The 4 functionals span 0.85 eV (293% of r²SCAN+rVV10's value), and differ in sign."}, "rates": {"about": "log₁₀ of the passages a second of an atom at the upper landing, by Arrhenius's law with an assumed, and not calculated, attempt frequency of 10¹³ per second. It leaves out getting away on the far side, and the atom's leaving by easier ways.", "at_100_C": {"r²SCAN+rVV10": -3.3, "HSE06+rVV10": -7.0, "rev-vdW-DF2": -0.9, "RPBE": -0.9, "spread_in_decades": 6.1}, "at_400_C": {"r²SCAN+rVV10": 3.9, "HSE06+rVV10": 1.9, "rev-vdW-DF2": 5.3, "RPBE": 5.3, "spread_in_decades": 3.4}}, "landing_from_above": {"height_A": 1.62, "nearest_neighbours_A": {"C": [2.18, 2.19, 2.19, 2.19]}, "guest_hirshfeld_moment_muB": 3.07, "guest_bader_charge_e": 0.93, "largest_move_of_a_sheet_atom_A": 0.77, "cell_moment_muB": {"r²SCAN+rVV10": 3.0, "HSE06+rVV10": 3.0, "rev-vdW-DF2": 3.0, "RPBE": 3.0}, "work_function_of_the_upper_face_eV": 3.59}, "top_of_the_path": {"height_A": 0.68, "nearest_neighbours_A": {"H": [1.69, 1.86], "C": [2.0, 2.15]}, "guest_hirshfeld_moment_muB": 2.47, "guest_bader_charge_e": 1.27, "sheet_bonds_opened": ["C–H from 1.08 to 3.39 Å"], "largest_move_of_a_sheet_atom_A": 2.52, "cell_moment_muB": {"r²SCAN+rVV10": 3.0, "HSE06+rVV10": 3.0, "rev-vdW-DF2": 3.0, "RPBE": 3.0}, "work_function_of_the_upper_face_eV": 4.22, "energy_of_bending_the_sheet_alone_eV": 6.14}, "path": {"about": "From above to below, in r²SCAN+rVV10, without the finer mesh. Energies count from the landing from above, and the images' include the smearing's entropy.", "steps": [{"minimum_eV": 0.0, "height_A": 1.62, "nearest_neighbours_A": {"C": [2.18, 2.19, 2.19, 2.19]}}, {"hop": "climbed", "top_eV": 1.07, "images_height_A": [1.62, 0.48, 0.44, 1.16, 1.57, 1.42], "images_eV": [0.04, 1.07, 0.42, 0.3, 0.25, 0.38], "images_cell_moment_muB": [3.0, 3.0, 3.0, 3.0, 3.0, 3.0], "its_dips_relaxed": [{"minimum_eV": 0.13, "height_A": 1.4, "nearest_neighbours_A": {"H": [1.72], "C": [1.98, 2.26, 2.45, 2.48]}}]}, {"minimum_eV": 0.38, "height_A": 1.42, "nearest_neighbours_A": {"H": [1.69], "C": [2.01, 2.23, 2.49]}}, {"hop": "climbed", "top_eV": 1.24, "images_height_A": [1.42, 1.56, 1.43, 1.4, 1.31, 1.43, 0.68, -0.33, -0.42], "images_eV": [0.38, 0.34, 0.18, 0.22, 0.2, 0.68, 1.24, 0.49, 0.42], "images_cell_moment_muB": [3.0, 3.0, 3.0, 3.0, 3.0, 3.0, 3.0, 3.0, 3.0], "its_dips_relaxed": [{"minimum_eV": 0.13, "height_A": 1.4, "nearest_neighbours_A": {"H": [1.72], "C": [1.98, 2.26, 2.45, 2.48]}}, {"minimum_eV": 0.13, "height_A": 1.4, "nearest_neighbours_A": {"H": [1.72], "C": [1.98, 2.26, 2.45, 2.48]}}]}, {"minimum_eV": 0.42, "height_A": -0.42, "nearest_neighbours_A": {"H": [1.69, 1.86], "C": [2.01, 2.32]}}, {"hop": "climbed", "top_eV": 1.07, "images_height_A": [-0.42, -0.37, -0.49, -0.82, -1.42, -1.52, -1.62], "images_eV": [0.42, 0.62, 1.07, 0.73, 0.45, 0.14, 0.04], "images_cell_moment_muB": [3.0, 3.0, 3.0, 3.0, 5.0, 3.0, 3.0]}, {"minimum_eV": 0.0, "height_A": -1.62, "nearest_neighbours_A": {"C": [2.18, 2.19, 2.19, 2.19]}}], "crosses_this_far_from_the_axis_A": 1.0, "higher_paths_tops_eV": [1.35]}, "structures": {"about": "Cartesian positions in Å, from r²SCAN+rVV10, of the guest and of 24 of the sheet's atoms about its way.", "cell": [[14.728, 0.0, 0.0], [-7.364, 12.755, 0.0], [0.0, 0.0, 14.0]], "empty": ["C -1.22 3.55 0.00", "C 0.00 2.89 -0.01", "C 2.47 -2.83 0.00", "C 2.51 -1.45 0.00", "C 2.51 1.45 -0.01", "C 3.69 0.72 0.00", "C 1.22 3.55 -0.01", "C 2.47 2.83 -0.01", "C 3.69 -0.72 0.00", "C -3.69 0.72 0.00", "C -2.47 -2.83 0.01", "C -1.22 -3.55 0.01", "C -3.69 -0.72 0.00", "C -2.51 -1.45 0.01", "C -2.50 1.45 0.00", "C -2.47 2.83 0.00", "C 0.00 -2.89 0.01", "C 1.22 -3.55 0.00", "H -1.57 -0.91 0.01", "H -1.57 0.91 0.00", "H 0.00 1.82 -0.01", "H 1.57 0.91 -0.01", "H 1.57 -0.91 0.00", "H 0.00 -1.82 0.01"], "landing_from_above": ["V -2.57 0.00 1.44", "C -1.23 3.56 -0.01", "C 0.00 2.89 0.04", "C 2.47 -2.83 0.10", "C 2.50 -1.45 0.13", "C 2.50 1.45 0.13", "C 3.69 0.72 0.12", "C 1.21 3.55 0.08", "C 2.47 2.83 0.11", "C 3.69 -0.72 0.12", "C -3.70 0.71 -0.29", "C -2.46 -2.85 -0.08", "C -1.23 -3.56 -0.01", "C -3.70 -0.71 -0.29", "C -2.45 -1.42 -0.22", "C -2.45 1.42 -0.22", "C -2.46 2.85 -0.08", "C 0.00 -2.89 0.03", "C 1.21 -3.55 0.07", "H -1.60 -1.00 -0.75", "H -1.60 1.00 -0.76", "H -0.02 1.81 0.05", "H 1.57 0.91 0.16", "H 1.57 -0.91 0.15", "H -0.02 -1.81 0.05"], "top_of_the_path": ["V -1.09 0.14 0.90", "C -1.25 3.56 -0.02", "C -0.03 2.90 -0.17", "C 2.44 -2.81 -0.13", "C 2.48 -1.43 -0.29", "C 2.49 1.47 -0.47", "C 3.67 0.74 -0.37", "C 1.19 3.56 -0.23", "C 2.45 2.85 -0.33", "C 3.67 -0.71 -0.32", "C -3.73 0.74 0.33", "C -2.49 -2.83 0.31", "C -1.25 -3.54 0.22", "C -3.74 -0.70 0.38", "C -2.52 -1.44 0.60", "C -2.49 1.45 0.34", "C -2.49 2.83 0.13", "C -0.03 -2.87 0.14", "C 1.19 -3.53 0.02", "H -2.08 -1.26 1.64", "H 0.58 0.26 1.11", "H -0.05 1.82 -0.27", "H 1.57 0.93 -0.61", "H 1.55 -0.89 -0.33", "H -0.04 -1.79 0.11"]}, "run_times": ["relaxation with r²SCAN+rVV10 in our DFT code (2 atoms): 4 s on 8 vCPUs (AMD EPYC).", "starting structures, relaxed by the learned potential PET-MAD-S 1.6 (72 atoms): 65 s on 4 vCPUs (AMD EPYC).", "r²SCAN+rVV10 relaxations in our DFT code, with searches for lower electronic states, 15 runs (72 to 73 atoms): 57 to 1,764 s each on 16 vCPUs (AMD EPYC, Intel Xeon).", "a search for resting places and paths, by the learned potential PET-MAD-S 1.6 (73 atoms): 1,390 s on 8 vCPUs (AMD EPYC).", "r²SCAN+rVV10 climbing elastic band in our DFT code, with a search for lower electronic states at its top, 6 runs (73 atoms): 1,258 to 2,862 s each on 16 vCPUs (AMD EPYC).", "single points in our DFT code, with searches for lower electronic states, by r²SCAN+rVV10, rev-vdW-DF2, RPBE, 5 runs (1 to 73 atoms): 174 to 1,504 s each on 16 vCPUs (AMD EPYC, Intel Xeon Platinum 8375C).", "HSE06+rVV10 single point in our DFT code, started from r²SCAN+rVV10's, with searches for lower electronic states, 4 runs (1 to 73 atoms): 26 to 37 s each on one H200.", "single points in our DFT code, with searches for lower electronic states, by r²SCAN+rVV10 (72 atoms): 153 s on 16 vCPUs (AMD EPYC).", "r²SCAN+rVV10 relaxation of the solid metal in our DFT code (1 atoms): 11 s on 8 vCPUs (AMD EPYC)."]}